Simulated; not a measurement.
{"film": "CuAl", "face": "η₂-CuAl(001)", "precursor": "Cu(hfac)(cod)", "co_reactants": ["Al(N(CH3)2)3", "H2"], "abbreviations": {"cod": "1,5-cyclooctadiene, C8H12", "Hhfac": "hexafluoroacetylacetone (enol), C5H2O2F6", "hfac": "hexafluoroacetylacetonate, C5HO2F6"}, "about": "A calculated cycle of thermal atomic layer deposition (ALD), in growth on one face of the film itself, so it says nothing of nucleation on another material. Its values are calculated, and use a measurement only where they say so. The precursor and the process may never have been tried, and volatility wasn't calculated. * marks an adsorbed species, (g) a gas and (s) a solid. Formulas show which atoms are joined, and no multiple bonds.", "caveat": "In rev-vdW-DF2's tests of this slab with Cl, CO and an adatom, a finer k-mesh than the energies' moved an energy of adsorption by up to 0.02 eV (1.6%), a wider cell (where the site was the same) by 0.01 eV (1.1%), and more held layers by 0.05 eV (3.6%), where the percentages are of those energies' mean size. The film is taken to be this form of the crystal, though it may grow in another, or be amorphous.", "series": ["Thermal ALD on η₂-CuAl(001) with Al(N(CH3)2)3 and then H2, in which the metal's precursor changes", "Thermal ALD on η₂-CuAl(001) from Cu(hfac)(cod), in which the co-reactant changes", "Thermal ALD from Cu(hfac)(cod) and Al(N(CH3)2)3 and then H2, in which the film or its face changes"], "conditions": "Cu(hfac)(cod) at 10 Pa for 2 s, then Al(N(CH3)2)3 at 100 Pa for 10 s, then H2 at 100 Pa for 10 s, each followed by 5 s in vacuum. Single Al(N(CH3)2)3 units are in equilibrium with larger molecules, which are taken to land as such units with no barrier.", "method": {"slab": "The slab was cut from the crystal at rev-vdW-DF2's lattice (a = 12.064, b = 4.085, c = 6.914 Å), and is 11.3 Å thick, with its lowest 70% of atoms held and Al and Cu outermost. That cell is monoclinic, with β = 124.9°. In rev-vdW-DF2 it had the lowest surface energy of 43 endings of 6 low-index faces that aren't polar, each in its smallest cell, at chemical potentials midway between those of the film's equilibria with its two neighbouring solids.", "dft": "Plane-wave PAW DFT in our DFT code. Each adsorbed fragment and each step was calculated alone on a slab about 11 to 14 Å wide. Learned potentials proposed poses and paths, and rev-vdW-DF2 gave the structures and the adsorbates' harmonic vibrations. r²SCAN+rVV10, optB88-vdW and RPBE are single points on those. optB88-vdW is close kin to rev-vdW-DF2, so their agreement shows little. RPBE has no dispersion, and can leave a molecule unbound on those structures, which acts as a false barrier to its landing, so its kinetics means little for bulky precursors.", "network": "The steps were listed by rule: the loss of each ligand, the scissions of small fragments, chosen transfers of H and of ligands, and the ways to volatile products. A step outside that list may be faster. A metal complex or silane that any of our cycles doses is taken only in the pose in which it lands, even where a step makes it on the face. Some have a form that is lower by 0.2 to about 2 eV, so such a step can be far too slow. A larger ligand breaks down only by the one or two routes that a rough search with the learned potential PET-MAD found easiest, and takes H in one order. That choice matters: for one Ru precursor, adding other cycles' carbon fragments cut the growth 7 to 600 times, and the precursor's own deposition thousands of times. The co-reactant by itself runs on all this cycle's steps, which depend on the precursor's ligands, so its own deposit, and whether growth counts as self-limited, can differ greatly between cycles on one face.", "rates": "Harmonic transition-state theory, on the adsorbates' own modes less a saddle's lowest, with those under 50 cm⁻¹ raised to that, and ideal gases with their full entropy. There's no tunnelling, and equivalent paths count once. Diffusion and a molecule's landing in its adsorbed state are assumed to have no barrier. An atom joins or leaves a solid, with no barrier, as a bare adatom. On a flat face a lone one usually lies well above the solid, so the last ligand may leave more easily at a real step or island. A metal atom can also do so with one of the face's O, as at a kink, and in a further run with one halogen. Either can give etching, which may or may not be real. Where DFT's layers of a compound film's own elements, or of Al or Zn, gather into islands, atoms also pass straight between those and the solids, which can speed etching as well as growth, though a step's values are a lone adatom's. Other atoms first have to leave theirs.", "simulation": "Our own mean-field rate equations, with 15 sites a nm² and nothing fitted to measurements, ran from the clean face for up to 100 cycles. Residues can go on building up for thousands, so even a growth that isn't marked as still changing may later fall, or stop. By-products never return, one with a metal, Si or B but no C or H leaves no faster than its vapour pressure in that functional allows (where it isn't also a reactant, and the calculated solids and 100 Pa of O2 can make it up; RPBE's is often many powers of ten above the others', and can give false etching), and the face keeps its structure. In a cycle, residues stay on top and block the face, and a solid that their chemical potentials favour is only noted. The precursor was also run by itself, on the steps that all its cycles on this face share, and once more with its metal's carbides, nitrides, oxides and phosphides free to grow and one atomic layer of the film within reach. Any carbon of its own can also become graphite, with no barrier, in a third such run, and in no other. In those three its own O, and its N except on a nitride, are crowded as its other fragments are. No other solid has a surface of its own, so the model can miss the growth of an oxide that ends a real window. The cycles ended sooner only where they repeated exactly, or were very slow to integrate. Any others are marked as still changing if their deposit varied by over 5% plus 0.005 atoms a nm² in the last 30, unless they swing. A swing's mean can depend on the time steps. The metal and each calculated compound of the film's two elements can grow, with no barrier to nucleation or to mixing, though a bare metal atom reaches a compound only through its pure solid, and one atomic layer of the earlier film can react in each cycle, or in the whole of a reactant's run by itself. Many windows rest on that depth. Bare foreign adatoms that are under 1e-20 a site name no solid, unless the face also holds islands of them, or bare carbon chains.", "crowding": "A fragment's binding weakens as in DFT's layers of it, or of one with the same two or more atoms other than H, and steeply beyond the densest, which a small cell can make too sharp for a large ligand. Any other, and NH3, is raised by the layer's spreading pressure times its van der Waals footprint, and if it's volatile by at most its binding. Any attraction in DFT's layers is left out, unless single atoms gather into islands. A gas with a calculated vapour pressure counts as volatile above 1e-4 Pa, a sharp switch that can itself start or stop the growth. Only this cycle's own layers lend their curves, so another cycle on this face may crowd the same fragment differently. A molecule that may lie on top of the layer takes almost no room, so one that evaporates slowly can pile up past a layer. A metal complex's saddle is raised as its reactants are, and any other by the mean of its two sides. There are no hydrogen bonds between unlike species, so NH3 and H2O are hindered too much. In 5678 of our rev-vdW-DF2 calculations of a fragment or a saddle in a layer of another, made after this rule was chosen, the mean rise was 0.52 eV, and 0.80 eV by this rule, whose mean error was 0.50 eV (77% of the rises' mean size). 40% of those layers were of O, CO, Cl or F, and 75% on pure metals. A full layer can jam, since a step's products need their whole size in it, which can give a false lack of growth. Growth can be very sensitive to those sizes: making one residue 7% smaller cut one cycle's a hundredfold, and giving fragments that differ only in H their own sizes, in place of one, moved some onsets by over 200 K, in several functionals alike. The model also assumes that H crowds only H, that bare metal atoms crowd only each other, that a co-reactant's own O, N, halogen, Si, B, Al or Zn species crowd only each other (but for O beside a halide or oxide precursor), and that all the rest crowd each other. In DFT's layers those groups do crowd each other. The assumption stands in for a real layer's defects and for reactions on top of it, so the groups' amounts can add up to more than a real face holds. One further run has a single group. Where a layer was calculated in two cells, and its lone fragment binds more strongly in the wider one than in the narrower, that gain is left out, as is any smaller repulsion."}, "checks_against_measurements": ["This model missed our pass mark against published processes (70% of each outcome right, and temperatures within 50 K, better than guessing their median and 75% in order). So did an earlier version, whose cases guided its changes. It ran at its own doses, on flat faces, and is fitted to no case, but wasn't built blind to any. Growth counted, self-limited or not, at any temperature that the paper tried, unless one foreign solid stayed favoured. The figures are rev-vdW-DF2's. Its new cases are too few for a pass. Of 6 processes that grew the metal, it grew it in 3, but all of those are just old cases with one more dose. In 6 that grew an oxide or a nitride, it grew no metal, but nothing else either. For 7 precursors, its temperatures of decomposition were a mean 219 K from the published ones (42% of the absolute temperature; +162 K with its sign), or 120 K (23%; +40 K) if their carbon can become graphite, against 85 K for guessing their median. Many of the published ones are only upper bounds, and one is disputed. On the old cases, which are no test of the changes, it grew the metal in 19 of the 24 that did (RPBE in 4, and rev-vdW-DF2 in 2 if every adsorbate crowds every other), and wrongly in 3 of the 11 that didn't. It was off by 78 K (16%; +58 K) in 18 lowest reported temperatures of growth, against 47 K for guessing, and by 267 K (50%; +255 K) in 8 of decomposition, or 126 K (24%; +37 K) with graphite, against 86 K. Temperatures outside 50 to 650 °C count as those ends, and without graphite 9 of the 15 precursors didn't decompose below 650 °C. Most of the processes that grew the metal burn the ligands of Ru, Rh or Ir, and none confirms the model's growth from a chloride, or of a silicide or an aluminide.", "The model also missed our pass mark on published processes for Co, Cu, Ni, Pt, W and four nitrides, with no silicide or aluminide among them. They were listed beforehand, but the model was then changed after runs on closely related cycles, and a few weren't calculated. In rev-vdW-DF2 it grew the metal in 13 of 15 that did (7 if every adsorbate crowds every other, and 4 in RPBE), though two of those were only a Cu precursor's own decomposition. The count stayed at 13 until more of nitrogen's steps were added, which made it 14, but that came after these results had been seen, so the gain is no test. It grew the metal in just 2 of 12 more that had been set aside as poorer tests. It grew a conducting nitride in 2 of 10 that did, and only from 450 °C. Of 28 that gave an oxide, another nitride or nothing, it wrongly grew the conductor in 11 (4 with that crowding), and nothing in 14. With O₂ or O₃ as the only co-reactant, all 12 processes of Co, Cu, Ni and W really gave oxides, but it gave the metal in 7. It was off by a mean 122 K (23% of the absolute temperature; +89 K with its sign) in 11 lowest reported temperatures of growth, most of all on the nitrides, against 79 K for guessing their median. In 11 temperatures of decomposition, many only bounds and none on Cu or Ni, it was off by 264 K (51%; +264 K), or 135 K (26%; +84 K) with graphite, against 66 K. Those figures count as 650 °C the 2 that didn't grow below that, and the 7 that didn't decompose (1 with graphite).", "Against the tabulated enthalpies of 26 whole reactions of 12 precursors (halides, carbonyls and RuO₄), for each molecule of precursor, the mean absolute error was 1.57 eV (47% of the mean size) in rev-vdW-DF2, 1.59 (47%) in r²SCAN+rVV10, 1.94 (57%) in optB88-vdW and 1.76 (52%) in RPBE. Every one was too far uphill in every method, so the methods' spread doesn't show this error. VASP repeated three of them in all but RPBE, and was a further 0.05 to 0.36 eV uphill (2% to 13% of the error). In rev-vdW-DF2, 93 differences between them of over 0.3 eV (5.1 on average) were 15% off, and 95% had the right sign. So rev-vdW-DF2 missed our pass mark (0.5 eV and 15%). For 3 that burn two precursors' ligands, the mean absolute error was 5.53 eV (8.9% of the mean size) in rev-vdW-DF2, 4.46 (7.1%) in r²SCAN+rVV10, 5.67 (9.1%) in optB88-vdW and 4.88 (7.8%) in RPBE. So rev-vdW-DF2 missed our pass mark (the same).", "Against 15 barriers of small molecules on Ru, Rh, Ir and NiAl, derived from measurements (three are those of functionals that match molecular beams, one of them RPBE), the mean absolute error was 0.41 eV (46% of the mean size) in rev-vdW-DF2, 0.50 (55%) in r²SCAN+rVV10, 0.35 (39%) in optB88-vdW and 0.16 (18%) in RPBE. On average rev-vdW-DF2 put the 7 from the gas 0.56 eV (77%) too low, the 5 splittings on the surface 0.29 eV (31%) too low and the 3 recombinations 0.28 eV (22%) too high. In rev-vdW-DF2, 29 differences between them of over 0.2 eV (0.87 on average) were 58% off, and 86% had the right sign. So rev-vdW-DF2 missed our pass mark (0.2 eV and 25%, with differences under 50% off and 85% right in sign). RPBE met it. Trends between faces are barely tested. No measured case had a halogen, a precursor or a large ligand, or was on Mo or a silicide.", "Against 9 binding energies of H, O and small molecules on Ru, Rh and Ir, derived from measurements, the mean absolute error was 0.33 eV (29% of the mean size) in rev-vdW-DF2, 0.49 (43%) in r²SCAN+rVV10, 0.33 (29%) in optB88-vdW and 0.29 (25%) in RPBE. In rev-vdW-DF2, all of them were too strong. RPBE's error is mostly that of NH₃ and two alkanes, which it binds too weakly or not at all. In rev-vdW-DF2, 7 differences between them of over 0.2 eV (0.61 on average) were 25% off, and 100% had the right sign. So rev-vdW-DF2 missed our pass mark (0.2 eV and 25%, with differences under 50% off and 85% right in sign). Trends between faces are barely tested. No measured case had a halogen, a precursor or a large ligand, or was on Mo or a compound."], "this_network": {"fragments": 151, "steps": {"with a saddle": 205, "with no saddle on their lowest proposed path": 4, "with an estimated top": 4, "dropped, since a fragment of theirs falls apart by itself": 1, "left out for want of a value": 1}, "layers": 22, "left_out": ["AlH(hfac)* → AlH* + hfac*"]}, "how_steps_are_given": "Each functional's list is the reaction energy and the barrier (electronic, in eV), and log10 of the rate constant per second at 200, 300 and 400 °C. All are for the bare face, and count from reactants that lie apart, so crowding changes them. A rate is the constant times each reactant's coverage, and a landing's is for one site at its dose's pressure. The bonds and the prefactor are rev-vdW-DF2's, and the prefactor goes with the electronic barrier at 300 °C. The lists of fastest steps rank only scissions, chosen transfers and desorption, and not additions or most other reverse steps, which may be faster.", "cycle": {"simulation": "rev-vdW-DF2's at 400 °C", "outcome": "no growth of CuAl, with solid Al2O3 favoured; the co-reactant by itself, from the clean face, goes on depositing its own metal", "route": "A closed route for one unit of film, which doesn't run at any useful rate. It's pieced together from the commonest steps in any of that simulation's cycles, with a preference for taking up a co-reactant and for ordinary by-products. On balance this route takes up no H2.", "net": {"reaction": "Cu(hfac)(cod)(g) + [Al(N(CH3)2)3]2(g) → CuAl(s) + Al(N(CH3)2)2(hfac)(g) + cod(g) + 4 CH3NCH2(g) + 2 H2(g)", "electronic energy, and free energy at 200, 300 and 400 °C with each gas at 1 bar, in eV": {"rev-vdW-DF2": [5.38, 0.0, -0.96, -1.91], "r²SCAN+rVV10": [6.07, 0.68, -0.27, -1.23], "optB88-vdW": [5.68, 0.3, -0.66, -1.61], "RPBE": [3.26, -2.12, -3.08, -4.03]}, "agreement": "The functionals agree on the sign at 300 °C, where they differ by up to 2.81 eV, or 226% of its mean size.", "by_other_methods": {"about": "Enthalpy at 298 K, partly from measurement. The gases and the solid's free atoms are in each method, in Gaussians, with rev-vdW-DF2's vibrations. The atoms condense by their elements' measured enthalpies of sublimation (CRC Handbook, 2000), and a compound forms from its elements in rev-vdW-DF2. It has no spin–orbit coupling, whose lowering of a heavy atom would put deposition further downhill. No rate or simulation uses it. Against the tabulated enthalpies of 12 reductions of gaseous halides and oxides by H₂, the mean absolute error was 0.46 eV (20% of the mean size) in ωB97M-V, 0.55 (23%) in ωB97M(2) and 0.35 (15%) in CCSD(T). So ωB97M-V missed our pass mark (0.5 eV and 15%). On the 26 reactions by which the slabs' methods were checked, the mean absolute error was 0.72 eV (21% of the mean size) in ωB97M-V, 0.85 (25%) in ωB97M(2) and 0.32 (9.4%) in CCSD(T). On the 3 that burn ligands, the mean absolute error was 1.68 eV (2.7% of the mean size) in ωB97M-V, 1.68 (2.7%) in ωB97M(2) and 0.32 (2.1%) in CCSD(T) (on the 1 that gave a value). No scored case had Rh or Ir.", "enthalpy_at_25_°C_eV": {"ωB97M-V": 5.46, "ωB97M(2)": 5.78}}}, "doses": [{"dose": "Cu(hfac)(cod)", "sum": "Cu(hfac)(cod)(g) + 2 Al* → CuAl(s) + Al(hfac)* + cod(g)", "steps": [{"step": "Cu(hfac)(cod)(g) → Cu(hfac)(cod)*", "rev-vdW-DF2": [-3.26, 0.0, 3.6, 3.6, 3.5], "r²SCAN+rVV10": [-3.56, 0.0, 3.6, 3.6, 3.5], "optB88-vdW": [-3.63, 0.0, 3.6, 3.6, 3.5], "RPBE": [-1.13, 0.0, 3.6, 3.6, 3.5]}, {"step": "Cu(hfac)(cod)* → Cu(cod)* + hfac*", "note": "Its lowest proposed path had no saddle. Any further barrier is the height of a pose on that path over the lowest one.", "rev-vdW-DF2": [-0.78, 0.0, 13.0, 13.1, 13.1], "r²SCAN+rVV10": [-0.73, 0.0, 13.0, 13.1, 13.1], "optB88-vdW": [-0.65, 0.0, 13.0, 13.1, 13.1], "RPBE": [-0.47, 0.35, 9.1, 9.7, 10.2], "log10_prefactor": 13.1}, {"step": "Al* + hfac* → Al(hfac)*", "rev-vdW-DF2": [-0.4, 2.2, 4.1, 5.4], "r²SCAN+rVV10": [-0.58, 1.03, 2.1, 4.0, 5.3], "optB88-vdW": [-0.32, 1.1, 1.4, 3.4, 4.8], "RPBE": [-0.17, 1.23, 0.0, 2.2, 3.8], "bonds_at_the_saddle": "Al–O 3.64 Å", "log10_prefactor": 13.1}, {"step": "Cu(cod)* → Cu* + cod*", "rev-vdW-DF2": [0.15, 0.94, 3.1, 4.9, 6.1], "r²SCAN+rVV10": [0.62, 1.47, -2.5, 0.2, 2.2], "optB88-vdW": [-0.08, 0.7, 5.7, 7.0, 7.9], "RPBE": [-0.13, 0.56, 7.2, 8.2, 8.9], "bonds_at_the_saddle": "Cu–C 4.13 Å", "log10_prefactor": 13.2}, {"step": "cod* → cod(g)", "rev-vdW-DF2": [1.38, 1.38, 3.5, 6.0, 7.8], "r²SCAN+rVV10": [1.35, 1.35, 3.8, 6.3, 8.0], "optB88-vdW": [1.53, 1.53, 1.9, 4.7, 6.6], "RPBE": [0.26, 0.26, 13.0, 13.1, 13.1], "log10_prefactor": 18.1}, {"step": "Cu* → Cu(s)", "reaction_energy_eV": {"rev-vdW-DF2": -0.56, "r²SCAN+rVV10": -0.84, "optB88-vdW": -0.5, "RPBE": -0.47}}, {"step": "Cu(s) + Al* → CuAl(s)", "reaction_energy_eV": {"rev-vdW-DF2": -0.6, "r²SCAN+rVV10": -0.85, "optB88-vdW": -0.48, "RPBE": -0.65}}]}, {"dose": "Al(N(CH3)2)3", "sum": "Al(hfac)* + [Al(N(CH3)2)3]2(g) → Al(N(CH3)2)2(hfac)(g) + 2 Al(N(CH3)2)2*", "steps": [{"step": "[Al(N(CH3)2)3]2(g) → 2 Al(N(CH3)2)3*", "rev-vdW-DF2": [-4.14, 0.0, 4.7, 4.6, 4.3], "r²SCAN+rVV10": [-4.46, 0.0, 4.7, 4.6, 4.5], "optB88-vdW": [-4.27, 0.0, 4.7, 4.6, 4.5], "RPBE": [-1.81, 0.0, -0.3, -1.7, -2.7]}, {"step": "Al(N(CH3)2)3* → Al(N(CH3)2)2* + N(CH3)2*", "times": "2", "rev-vdW-DF2": [0.92, 4.0, 5.6, 6.8], "r²SCAN+rVV10": [-0.21, 1.09, 2.2, 4.2, 5.6], "optB88-vdW": [-0.31, 0.91, 4.0, 5.7, 6.9], "RPBE": [-0.16, 0.78, 5.5, 6.9, 7.9], "bonds_at_the_saddle": "Al–N 3.56 Å", "log10_prefactor": 13.7}, {"step": "Al(hfac)* + N(CH3)2* → Al(N(CH3)2)(hfac)*", "rev-vdW-DF2": [-0.66, 0.48, 7.8, 8.7, 9.3], "r²SCAN+rVV10": [-1.01, 0.48, 7.8, 8.7, 9.3], "optB88-vdW": [-0.62, 0.46, 8.0, 8.9, 9.5], "RPBE": [-0.57, 0.53, 7.3, 8.3, 8.9], "bonds_at_the_saddle": "Al–N 3.41 Å", "log10_prefactor": 12.9}, {"step": "Al(N(CH3)2)(hfac)* + N(CH3)2* → Al(N(CH3)2)2(hfac)*", "rev-vdW-DF2": [0.2, 0.8, 4.1, 5.6, 6.7], "r²SCAN+rVV10": [0.16, 0.89, 3.2, 4.8, 6.0], "optB88-vdW": [0.12, 0.72, 5.0, 6.4, 7.3], "RPBE": [0.24, 0.76, 4.6, 6.0, 7.0], "bonds_at_the_saddle": "Al–N 2.62 Å", "log10_prefactor": 12.7}, {"step": "Al(N(CH3)2)2(hfac)* → Al(N(CH3)2)2(hfac)(g)", "rev-vdW-DF2": [3.78, 3.78, -18.3, -11.3, -6.5], "r²SCAN+rVV10": [4.14, 4.14, -22.1, -14.5, -9.2], "optB88-vdW": [4.11, 4.11, -21.8, -14.2, -9.0], "RPBE": [1.16, 1.16, 9.7, 11.7, 13.1], "log10_prefactor": 21.9}]}, {"dose": "H2", "sum": "2 Al(N(CH3)2)2* → 2 Al* + 4 CH3NCH2(g) + 2 H2(g)", "steps": [{"step": "Al(N(CH3)2)2* → Al(N(CH3)2)* + N(CH3)2*", "times": "2", "rev-vdW-DF2": [0.45, 1.24, 0.7, 3.0, 4.6], "r²SCAN+rVV10": [0.63, 1.43, -1.2, 1.4, 3.2], "optB88-vdW": [0.42, 1.23, 0.8, 3.1, 4.7], "RPBE": [0.38, 1.12, 2.1, 4.1, 5.5], "bonds_at_the_saddle": "Al–N 3.27 Å", "log10_prefactor": 13.9}, {"step": "Al(N(CH3)2)* → Al* + N(CH3)2*", "times": "2", "rev-vdW-DF2": [0.25, 0.93, 4.6, 6.2, 7.4], "r²SCAN+rVV10": [0.5, 1.2, 1.6, 3.8, 5.4], "optB88-vdW": [0.19, 0.87, 5.2, 6.8, 7.9], "RPBE": [0.16, 0.81, 5.8, 7.3, 8.3], "bonds_at_the_saddle": "Al–N 3.37 Å", "log10_prefactor": 14.4}, {"step": "N(CH3)2* → CH3NCH2* + H*", "times": "4", "rev-vdW-DF2": [0.13, 0.82, 5.5, 6.9, 7.8], "r²SCAN+rVV10": [0.24, 0.82, 5.6, 6.9, 7.9], "optB88-vdW": [0.02, 0.81, 5.7, 7.0, 8.0], "RPBE": [0.24, 0.82, 5.6, 6.9, 7.9], "bonds_at_the_saddle": "C–H 1.97 Å", "log10_prefactor": 14.1}, {"step": "CH3NCH2* → CH3NCH2(g)", "times": "4", "rev-vdW-DF2": [2.05, 2.05, -3.1, 0.5, 3.1], "r²SCAN+rVV10": [2.06, 2.06, -3.2, 0.5, 3.1], "optB88-vdW": [2.19, 2.19, -4.5, -0.6, 2.1], "RPBE": [1.2, 1.2, 6.0, 8.0, 9.5], "log10_prefactor": 18.6}, {"step": "2 H* → H2*", "times": "2", "rev-vdW-DF2": [0.36, 0.85, 4.6, 6.1, 7.2], "r²SCAN+rVV10": [0.34, 0.98, 3.3, 5.0, 6.2], "optB88-vdW": [0.46, 0.93, 3.8, 5.4, 6.6], "RPBE": [0.26, 0.89, 4.3, 5.8, 6.9], "bonds_at_the_saddle": "H–H 0.97 Å", "log10_prefactor": 13.6}, {"step": "H2* → H2(g)", "times": "2", "rev-vdW-DF2": [0.05, 0.05, 12.0, 12.0, 11.9], "r²SCAN+rVV10": [0.05, 0.05, 12.1, 12.0, 11.9], "optB88-vdW": [0.06, 0.06, 11.9, 11.9, 11.8], "RPBE": [-0.01, 0.0, 12.7, 12.5, 12.4], "log10_prefactor": 12.4}]}]}, "competing_reactions": {"fastest_steps_of_each_reactant_and_ligand": {"Cu(hfac)(cod)*": [{"step": "Cu(hfac)(cod)* → Cu(cod)* + hfac*", "values": "as above"}, {"step": "Cu(hfac)(cod)* → Cu(CF2C(O)CHC(CF3)O)(cod)* + F*, with no saddle by assumption", "note": "Many starts of Cu(hfac)(cod)* fell apart as they relaxed on the learned potential PET-MAD, so the simulation lets it split and rejoin with no saddle, beside any path that has one. DFT didn't test that.", "reaction_energy_eV": {"rev-vdW-DF2": -1.88, "r²SCAN+rVV10": -1.76, "optB88-vdW": -2.05, "RPBE": -1.58}}, {"step": "Cu(hfac)(cod)* → Cu(hfac)* + cod*", "rev-vdW-DF2": [-0.75, 0.47, 9.0, 9.8, 10.4], "r²SCAN+rVV10": [-0.55, 0.67, 6.8, 8.0, 8.9], "optB88-vdW": [-0.78, 0.43, 9.4, 10.1, 10.7], "RPBE": [-0.61, 0.52, 8.5, 9.4, 10.0], "bonds_at_the_saddle": "Cu–C 3.60 Å", "log10_prefactor": 14.0}, {"step": "Cu(hfac)(cod)* → Cu(hfac)(cod)(g)", "rev-vdW-DF2": [3.26, 3.26, -14.7, -8.7, -4.5], "r²SCAN+rVV10": [3.56, 3.56, -17.8, -11.3, -6.8], "optB88-vdW": [3.63, 3.63, -18.6, -11.9, -7.3], "RPBE": [1.13, 1.13, 8.1, 10.1, 11.4], "log10_prefactor": 20.0}], "Al(N(CH3)2)3*": [{"step": "Al(N(CH3)2)3* → Al(N(CH3)2)2* + N(CH3)2*", "values": "as above"}, {"step": "Al(N(CH3)2)3* → Al(N(CH3)2)3(g)", "rev-vdW-DF2": [3.02, 3.02, -12.4, -6.9, -3.1], "r²SCAN+rVV10": [3.28, 3.28, -15.2, -9.3, -5.1], "optB88-vdW": [3.15, 3.15, -13.8, -8.1, -4.1], "RPBE": [1.33, 1.33, 5.6, 7.9, 9.5], "log10_prefactor": 19.6}], "H2*": [{"step": "H2* → H2(g)", "values": "as above"}, {"step": "H2* → 2 H*", "rev-vdW-DF2": [-0.36, 0.49, 6.2, 6.9, 7.3], "r²SCAN+rVV10": [-0.34, 0.64, 4.6, 5.6, 6.2], "optB88-vdW": [-0.46, 0.47, 6.5, 7.1, 7.5], "RPBE": [-0.26, 0.63, 4.7, 5.7, 6.3], "bonds_at_the_saddle": "H–H 0.97 Å", "log10_prefactor": 11.2}], "cod*": [{"step": "cod* → cod(g)", "values": "as above"}, {"step": "cod* → cyclo[CH2CH2CHCHCH2CHCHCH]* + H*", "rev-vdW-DF2": [0.24, 0.92, 4.1, 5.5, 6.5], "r²SCAN+rVV10": [0.3, 0.96, 3.6, 5.1, 6.2], "optB88-vdW": [0.18, 0.94, 3.8, 5.3, 6.3], "RPBE": [0.57, 1.26, 0.4, 2.5, 4.0], "bonds_at_the_saddle": "C–H 1.81 Å", "log10_prefactor": 13.6}], "hfac*": [{"step": "hfac* → CF2C(O)CHC(CF3)O* + F*", "rev-vdW-DF2": [-1.87, 0.01, 12.6, 12.6, 12.6], "r²SCAN+rVV10": [-1.89, 0.0, 12.9, 12.8, 12.8], "optB88-vdW": [-1.96, 0.0, 12.7, 12.7, 12.7], "RPBE": [-2.03, 0.06, 12.0, 12.1, 12.1], "bonds_at_the_saddle": "C–F 1.57 Å", "log10_prefactor": 12.6}, {"step": "hfac* → CF3C(O)CC(CF3)O* + H*", "rev-vdW-DF2": [0.68, 1.77, -3.5, -0.4, 1.7], "r²SCAN+rVV10": [0.75, 1.81, -3.9, -0.8, 1.4], "optB88-vdW": [0.67, 1.91, -4.9, -1.7, 0.6], "RPBE": [0.55, 1.67, -2.4, 0.5, 2.5], "bonds_at_the_saddle": "C–H 1.56 Å", "log10_prefactor": 15.1}], "N(CH3)2*": [{"step": "N(CH3)2* → CH3NCH2* + H*", "values": "as above"}]}, "the_precursor_alone": {"about": "One dose and purge of the precursor on the clean face at 400 °C, in rev-vdW-DF2's simulation.", "gases_given_off_less_taken_up_per_nm2": {"Cu(hfac)(cod)(g)": -1.1, "H2(g)": 0.86, "cod(g)": 0.52, "cyclo[CHCHCHCHCHCHCHCH](g)": 0.34, "cyclo[CH2CH2CHCHCHCHCHCH](g)": 0.19}, "left_on_each_nm2": {"F*": 6.3, "O*": 1.1, "CCCHC(C)O*": 1.0, "Al*": 0.78, "Cu*": 0.3}, "one_of_its_routes": "4/5 CuAl(s) + Cu(hfac)(cod)(g) → 1/5 Cu9Al4(s) + cod(g) + CCCHC(C)O* + 6 F* + O*", "steps": [{"step": "Cu(hfac)(cod)(g) → Cu(hfac)(cod)*", "values": "as above"}, {"step": "Cu(hfac)(cod)* → Cu(CF2C(O)CHC(CF3)O)(cod)* + F*, with no saddle by assumption", "values": "as above"}, {"step": "Cu(CF2C(O)CHC(CF3)O)(cod)* → Cu(cod)* + CF2C(O)CHC(CF3)O*", "rev-vdW-DF2": [-0.77, 10.4, 11.1, 11.6], "r²SCAN+rVV10": [-0.86, 0.35, 10.2, 10.9, 11.5], "optB88-vdW": [-0.56, 0.38, 9.9, 10.7, 11.2], "RPBE": [-0.91, 0.0, 13.0, 13.1, 13.1], "bonds_at_the_saddle": "Cu–O 2.77 Å", "log10_prefactor": 14.0}, {"step": "CF2C(O)CHC(CF3)O* → CF3C(O)CHC(CF)O* + F*", "note": "Its lowest proposed path had no saddle. Any further barrier is the height of a pose on that path over the lowest one.", "rev-vdW-DF2": [-1.8, 0.08, 12.2, 12.3, 12.4], "r²SCAN+rVV10": [-1.74, 0.1, 12.0, 12.1, 12.2], "optB88-vdW": [-1.96, 0.04, 12.5, 12.6, 12.6], "RPBE": [-1.72, 0.14, 11.5, 11.7, 11.9], "log10_prefactor": 13.0}, {"step": "CF3C(O)CHC(CF)O* → CF2C(O)CHC(CF)O* + F*", "rev-vdW-DF2": [-1.53, 0.24, 10.1, 10.5, 10.8], "r²SCAN+rVV10": [-1.55, 0.23, 10.2, 10.6, 10.9], "optB88-vdW": [-1.69, 0.21, 10.4, 10.7, 11.0], "RPBE": [-1.03, 0.4, 8.4, 9.2, 9.7], "bonds_at_the_saddle": "C–F 1.58 Å", "log10_prefactor": 12.6}, {"step": "Cu(cod)* → Cu* + cod*", "values": "as above"}, {"step": "cod* → cod(g)", "values": "as above"}, {"step": "CF2C(O)CHC(CF)O* → CC(O)CHC(CF2)O* + F*", "rev-vdW-DF2": [-2.48, 0.4, 8.9, 9.6, 10.2], "r²SCAN+rVV10": [-2.61, 0.4, 8.9, 9.6, 10.2], "optB88-vdW": [-2.48, 0.42, 8.6, 9.4, 10.0], "RPBE": [-2.77, 0.37, 9.2, 9.9, 10.4], "bonds_at_the_saddle": "C–F 1.72 Å", "log10_prefactor": 13.1}, {"step": "CC(O)CHC(CF2)O* → CC(O)CHC(CF)O* + F*", "rev-vdW-DF2": [-1.58, 0.18, 11.2, 11.5, 11.7], "r²SCAN+rVV10": [-1.69, 0.16, 11.5, 11.7, 11.9], "optB88-vdW": [-1.72, 0.12, 11.9, 12.1, 12.2], "RPBE": [-1.39, 0.28, 10.2, 10.7, 11.0], "bonds_at_the_saddle": "C–F 1.82 Å", "log10_prefactor": 13.1}, {"step": "CC(O)CHC(CF)O* → CC(O)CHC(C)O* + F*", "rev-vdW-DF2": [-2.13, 0.15, 12.2, 12.4, 12.6], "r²SCAN+rVV10": [-2.06, 0.29, 10.7, 11.2, 11.5], "optB88-vdW": [-2.17, 0.09, 12.8, 12.9, 13.0], "RPBE": [-2.11, 0.1, 12.8, 12.9, 13.0], "bonds_at_the_saddle": "C–F 1.93 Å", "log10_prefactor": 13.7}, {"step": "CC(O)CHC(C)O* → CCCHC(C)O* + O*", "rev-vdW-DF2": [-0.87, 0.96, 3.5, 5.2, 6.5], "r²SCAN+rVV10": [-0.66, 1.09, 2.1, 4.1, 5.5], "optB88-vdW": [-1.11, 0.77, 5.5, 6.9, 7.9], "RPBE": [-0.94, 0.9, 4.1, 5.8, 6.9], "bonds_at_the_saddle": "C–O 1.90 Å", "log10_prefactor": 13.7}, {"step": "Cu* → Cu(s)", "values": "as above"}, {"step": "9/5 CuAl(s) → 1/5 Cu9Al4(s) + Al*", "times": "4/9", "reaction_energy_eV": {"rev-vdW-DF2": 0.4, "r²SCAN+rVV10": 0.63, "optB88-vdW": 0.31, "RPBE": 0.45}}, {"step": "9/4 Cu(s) + Al* → 1/4 Cu9Al4(s)", "times": "4/9", "reaction_energy_eV": {"rev-vdW-DF2": -0.84, "r²SCAN+rVV10": -1.13, "optB88-vdW": -0.69, "RPBE": -0.91}}]}, "by_thermodynamics": {"about": "Each reactant's most favourable overall reaction by itself or with the film, whatever its rate, among the calculated solids and this network's gases, by rev-vdW-DF2's free energy at 300 °C.", "Cu(hfac)(cod)": {"reaction": "151/5 CuAl(s) + Cu(hfac)(cod)(g) → 52/15 Cu9Al4(s) + 2/3 Al2O3(s) + 13/4 Al4C3(s) + 2 AlF3(s) + 13/4 CH4(g)", "electronic energy, and free energy at 200, 300 and 400 °C with each gas at 1 bar, in eV": {"rev-vdW-DF2": [-27.51, -28.57, -28.67, -28.8], "r²SCAN+rVV10": [-30.35, -31.41, -31.51, -31.64], "optB88-vdW": [-30.02, -31.08, -31.18, -31.31], "RPBE": [-22.16, -23.22, -23.32, -23.45]}, "agreement": "The functionals agree on the sign at 300 °C, where they differ by up to 8.19 eV, or 29% of its mean size."}, "Al(N(CH3)2)3": {"reaction": "72/5 CuAl(s) + [Al(N(CH3)2)3]2(g) → 8/5 Cu9Al4(s) + Al4C3(s) + 6 AlN(s) + 9 CH4(g)", "electronic energy, and free energy at 200, 300 and 400 °C with each gas at 1 bar, in eV": {"rev-vdW-DF2": [-17.94, -23.33, -24.26, -25.19], "r²SCAN+rVV10": [-19.57, -24.96, -25.89, -26.82], "optB88-vdW": [-19.13, -24.52, -25.45, -26.38], "RPBE": [-16.71, -22.1, -23.03, -23.96]}, "agreement": "The functionals agree on the sign at 300 °C, where they differ by up to 2.86 eV, or 12% of its mean size."}, "H2": "none"}, "decomposition_in_the_gas": {"method": "Single points in Gaussian bases in our DFT code, on PBE0-D3(BJ) structures, for the single steps that a search with the learned potential OrbMol-v2 found likeliest. Saddles have transition-state theory's rates, and bonds that break without one a ceiling, from rejoining at every collision. The rates are for 10 Pa of the vapour in 100 Pa of N2, and are forward ones alone, so less is lost where the products rejoin. Surfaces, chains and routes of several steps aren't counted, and can be far faster. Against 5 measured rates of silanes' and aluminium alkyls' eliminations at high pressure, the rates were off by a mean factor of 18.1 in ωB97M-V, 19.8 in PBE0-D3(BJ) and 86.0 in r²SCAN-D4. As free-energy barriers, in ωB97M-V, 8 differences between them of over 0.2 eV (0.68 on average) were 29% off, and 100% had the right sign. So ωB97M-V missed our pass mark (tenfold, with differences under 50% off and 85% right in sign). No transition metal's rate was checked, nor the slowing at low pressure. These rates aren't in the simulation.", "Cu(hfac)(cod)": {"fastest_at_400_°C": "Cu(hfac)(cod) → Cu(hfac) + cod", "doubts": ["A cyclic diene can pass its hydrogens to the metal and on to another ligand, or lose them as H2, in several steps, which the total lacks."], "log10 of a ceiling on the calculated channels' forward rate per second at 200, 300 and 400 °C": {"ωB97M-V": [0.4, 3.7, 6.0], "PBE0-D3(BJ)": [-0.7, 2.9, 5.3], "r²SCAN-D4": [-4.5, -0.3, 2.7], "ωB97M(2)": [-2.8, 1.1, 3.8]}}, "Al(N(CH3)2)3": {"fastest_at_400_°C": "Al(N(CH3)2)3 → AlH(N(CH3)2)2 + CH3NCH2", "doubts": ["These are the rates of the route through single Al(N(CH3)2)3 alone, and neither the vapour's rate nor a ceiling on it: at 300 °C it's mostly oligomers, which may decompose far faster by themselves.", "Some of these results are doubtful; see the notes after them."], "log10 of the calculated channels' forward rate per second at 200, 300 and 400 °C": {"ωB97M-V": [-10.5, -5.0, -1.2], "PBE0-D3(BJ)": [-9.6, -4.3, -0.5], "r²SCAN-D4": [-8.3, -3.2, 0.4], "ωB97M(2)": [-10.5, -5.0, -1.2], "CCSD(T)": [-10.8, -5.3, -1.4]}, "notes_on_the_results": {"doubts": ["The splitting of Al2(N(CH3)2)6 isn't counted as decomposition. In ωB97M-V, under 0.1% of the formula units in 10 Pa are single Al(N(CH3)2)3 at 100 °C, and 16.8% at 400 °C. The total lacks their reactions with each other, and the oligomers' own channels."]}}, "H2": {"fastest_at_400_°C": "H2 → 2 H", "log10 of a ceiling on the calculated channels' forward rate per second at 200, 300 and 400 °C": {"ωB97M-V": [-39.8, -31.6, -25.8], "PBE0-D3(BJ)": [-38.0, -30.1, -24.5], "r²SCAN-D4": [-39.4, -31.3, -25.6], "ωB97M(2)": [-39.8, -31.6, -25.8], "CCSD(T)": [-40.2, -31.9, -26.1]}}}}, "simulated_growth": {"about": "Simulated every 25 °C. Growth is the metal's atoms a nm² in the last cycle, and counts from 0.15. It's unlimited, as in chemical vapour deposition, if it's over 30 or if a dose of the precursor by itself still deposits over a quarter as much after 200 to 1,900 s of it, on the shared steps, which lack any traps or routes that this cycle's add. That deposit may then still be changing, by tenfold or more. What one reactant deposits otherwise is named at about that share, and etching is a net loss of the metal. Such rates assume an endless supply of gas. Self-limited growth needn't be saturated, since the cycle may clear the residues that stop a reactant by itself. A window is where growth is self-limited, the metal's share of the deposit is within 9 at.% of the film's, the precursor doesn't go on depositing with its residues, and no foreign solid is named. One is named only if it's favoured at the end of every dose (in unlimited growth, of the precursor's), among the elements and the incomplete set of compounds, nearly all binary, that were calculated. The face also has to hold over one atom a nm² of each of its foreign elements, even if only in whole ligands, so a solid may be favoured within a window too. Of several, the one that gains most for each of its atoms is named, though another may be more stable. All four functionals put every checked deposition from a halide, a carbonyl or RuO4 too far uphill, by about half of its enthalpy's mean size, so a lack of growth, or etching, may be false even where they agree.", "doubt": "As the precursor lands, a ligand already lets go of much of its hold on the metal, so its binding includes that, and its first barriers aren't those of the whole molecule. Whether a search finds such a form is partly chance, and can make similar precursors' binding differ by over 2 eV. The precursor's carbon has no sink in the model's main runs, so any that stays shuts the face, and limits the growth by assumption. A lack of deposition by the precursor alone, or a window's upper end, is therefore no sign that it's stable. In the other limit, if its carbon can also become graphite with no barrier, which may be too easy, the precursor alone still stops up to 650 °C in rev-vdW-DF2. Other residues, or fragments that don't reach bare C, can still shut the face, so that is no sign of stability either. Near or below the simulated amounts of F* and O*, DFT's layers rebuild the face or react, so their saturation is unsure, and a real face may go on reacting.", "rev-vdW-DF2": {"outcomes": {"50 to 75 °C": "no growth of CuAl, with solid Al2O3 favoured", "100 to 275 °C": "no growth of CuAl, with solid Al2O3 favoured; the co-reactant by itself, from the clean face, goes on depositing its own metal", "300 to 325 °C": "no growth of CuAl, with solid C favoured; the co-reactant by itself, from the clean face, goes on depositing its own metal", "350 to 500 °C": "no growth of CuAl, with solid Al2O3 favoured; the co-reactant by itself, from the clean face, goes on depositing its own metal", "525 to 650 °C": "the cycles deposit an excess of the co-reactant's metal, off the film's composition; the co-reactant by itself, from the clean face, goes on depositing its own metal"}, "°C": [100, 150, 200, 250, 300, 350, 400], "Cu in a cycle": [0, 0, 0, 0, 0.011, 0.0068, 0], "Al in a cycle": [0, 0, 0, 0, 0, 0.0075, 0.014], "Cu from the precursor alone, with no sink for its carbon": [0, 0, 0, 0, 0, 0, 0], "Cu from the precursor alone, if its residues can form solids, and its carbon graphite, with no barrier": [0, 0, 0, 0, 0, 0, 0], "atoms from Al(N(CH3)2)3 alone, in one dose after a long exposure of the clean face": [0.46, 34, 1100, 17000, 180000, 1200000, 5600000], "still_changing_in_the_last_cycle": "325 to 400 °C", "earlier_cycles_that_did_grow_where_the_last_doesn't,_if_ten_or_more": {"375 °C": 13, "400 °C": 15}, "C left in broken ligands by its first dose": [5.7, 5.7, 5.7, 5.6, 5.4, 5.2, 5.2], "at_400_°C_where_the_cycles_give_no_growth": {"left_on_each_nm2": {"O*": 11, "Al*": 6.5, "Al(N(CH3)2)2*": 1.5, "Al(N(CH3)2)*": 0.095}, "most_limiting_step": "OH* + H* → H2O*, in the dose and purge of H2. Its barrier on the bare face is 1.30 eV. Made ten times faster both ways, it raises the growth a few cycles later from 0.00098 to 0.0035, the most of 40 tried that pile up no residue. Over the last 20 of 200 more cycles the mean growth is 0.0043 with that haste, and 0.0007 without."}}, "r²SCAN+rVV10": {"outcomes": {"50 to 150 °C": "no growth of CuAl, with solid Al2O3 favoured", "175 to 475 °C": "no growth of CuAl, with solid Al2O3 favoured; the co-reactant by itself, from the clean face, goes on depositing its own metal", "500 °C": "the cycles deposit an excess of the co-reactant's metal, off the film's composition, with solid Al2O3 favoured; the co-reactant by itself, from the clean face, goes on depositing its own metal", "525 to 650 °C": "the cycles deposit an excess of the co-reactant's metal, off the film's composition; the co-reactant by itself, from the clean face, goes on depositing its own metal"}, "°C": [100, 150, 200, 250, 300, 350, 400], "Cu in a cycle": [0, 0, 0, 0, 0.0097, 0.0076, 0], "Al in a cycle": [0, 0, 0, -0.025, -0.012, 0.013, 0], "Cu from the precursor alone, with no sink for its carbon": [0.019, 0, 0, 0, 0, 0, 0], "Cu from the precursor alone, if its residues can form solids, and its carbon graphite, with no barrier": [0.019, 0, 0, 0, 0, 0, 0], "atoms from Al(N(CH3)2)3 alone, in one dose after a long exposure of the clean face": [0, 0.042, 2.3, 69, 1200, 13000, 100000], "still_changing_in_the_last_cycle": "275 and 325 to 375 °C", "where_the_film_loses_almost_only_Al,_which_can't_last": "225 to 250 °C", "earlier_cycles_that_did_grow_where_the_last_doesn't,_if_ten_or_more": {"400 °C": 11}, "C left in broken ligands by its first dose": [4.3, 6.0, 6.3, 6.1, 5.8, 5.8, 5.7], "at_400_°C_where_the_cycles_give_no_growth": {"left_on_each_nm2": {"O*": 11, "Al*": 8.1, "Al(N(CH3)2)2*": 2.0}, "most_limiting_step": "OH* + H* → H2O*, in the dose and purge of H2. Its barrier on the bare face is 1.37 eV. Made ten times faster both ways, it raises the growth a few cycles later from 0.00017 to 0.00078, the most of 40 tried that pile up no residue. Over the last 20 of 200 more cycles the mean growth is 0.0011 with that haste, and 0.00017 without."}}, "optB88-vdW": {"outcomes": {"50 to 75 °C": "no growth of CuAl, with solid Al2O3 favoured", "100 to 525 °C": "no growth of CuAl, with solid Al2O3 favoured; the co-reactant by itself, from the clean face, goes on depositing its own metal", "550 °C": "growth, off the film's composition, with solid Al2O3 favoured; the co-reactant by itself, from the clean face, goes on depositing its own metal", "575 °C": "the cycles deposit an excess of the co-reactant's metal, off the film's composition, with solid AlF3 favoured; the co-reactant by itself, from the clean face, goes on depositing its own metal", "600 °C": "the cycles deposit an excess of the co-reactant's metal, off the film's composition; the co-reactant by itself, from the clean face, goes on depositing its own metal", "625 to 650 °C": "the cycles deposit an excess of the co-reactant's metal, off the film's composition"}, "°C": [100, 150, 200, 250, 300, 350, 400], "Cu in a cycle": [0, 0, 0, 0, 0, 0.011, 0.011], "Al in a cycle": [0, 0, 0, 0, 0, 0.0056, 0.016], "Cu from the precursor alone, with no sink for its carbon": [0, 0, 0, 0, 0, 0, 0], "Cu from the precursor alone, if its residues can form solids, and its carbon graphite, with no barrier": [0, 0, 0, 0, 0, 0, 0], "atoms from Al(N(CH3)2)3 alone, in one dose after a long exposure of the clean face": [0.57, 44, 210, 2000, 72000, 790000, 3500000], "still_changing_in_the_last_cycle": "375 to 450 °C", "C left in broken ligands by its first dose": [6.7, 6.0, 5.7, 5.7, 5.7, 5.6, 5.6], "at_400_°C_where_the_cycles_give_no_growth": {"left_on_each_nm2": {"O*": 10, "Al*": 1.7, "Al(N(CH3)2)2*": 1.7, "F*": 0.58}, "most_limiting_step": "The face is still slowly filling with O, of which the doses remove less than they bring."}}, "RPBE": {"outcomes": {"50 °C": "no growth of CuAl, with solid Al2O3 favoured", "75 to 250 °C": "no growth of CuAl, with solid Al2O3 favoured; the co-reactant by itself, from the clean face, goes on depositing its own metal", "275 to 450 °C": "no growth of CuAl, with solid C favoured; the co-reactant by itself, from the clean face, goes on depositing its own metal", "475 °C": "the cycles deposit an excess of the co-reactant's metal, with solid C favoured; the co-reactant by itself, from the clean face, goes on depositing its own metal", "500 to 525 °C": "the cycles deposit an excess of the co-reactant's metal, off the film's composition, with solid Al2O3 favoured; the co-reactant by itself, from the clean face, goes on depositing its own metal", "550 to 650 °C": "the cycles deposit an excess of the co-reactant's metal, off the film's composition; the co-reactant by itself, from the clean face, goes on depositing its own metal"}, "°C": [100, 150, 200, 250, 300, 350, 400], "Cu in a cycle": [0, -0.017, -0.027, 0, 0, 0.0075, 0], "Al in a cycle": [-0.013, -0.017, -0.064, 0, 0, 0, 0], "Cu from the precursor alone, with no sink for its carbon": [0, 0, 0, 0, 0, 0, 0], "Cu from the precursor alone, if its residues can form solids, and its carbon graphite, with no barrier": [0, 0, 0, 0, 0, 0, 0], "atoms from Al(N(CH3)2)3 alone, in one dose after a long exposure of the clean face": [20, 910, 12000, 76000, 180000, 100000, 39000], "still_changing_in_the_last_cycle": "150 to 200 and 400 to 475 °C", "where_the_film_loses_almost_only_Al,_which_can't_last": "100 to 125 °C", "C left in broken ligands by its first dose": [3.9, 3.7, 3.5, 3.4, 3.3, 3.1, 3.0], "at_400_°C_where_the_cycles_give_no_growth": {"left_on_each_nm2": {"O*": 4.9, "CCCCC*": 1.1, "Al*": 1.0, "Cu*": 0.57}, "most_limiting_step": "The face is still slowly filling with O, of which the doses remove less than they bring."}}, "rev-vdW-DF2, if every adsorbate crowds every other": {"50 to 175 °C": "no growth of CuAl, with solid Al2O3 favoured", "200 to 325 °C": "no growth of CuAl, with solid Al2O3 favoured; the co-reactant by itself, from the clean face, goes on depositing its own metal", "350 to 450 °C": "no growth of CuAl, with solid C favoured; the co-reactant by itself, from the clean face, goes on depositing its own metal", "475 to 650 °C": "no growth of CuAl, with solid Al2O3 favoured; the co-reactant by itself, from the clean face, goes on depositing its own metal"}}, "one_simulated_cycle": {"about": "Cycle 100 of rev-vdW-DF2's simulation at 400 °C, on each nm². Only the largest amounts are given.", "doses": [{"dose": "Cu(hfac)(cod)", "gases_given_off_less_taken_up": {"Al(N(CH3)2)3(g)": 0.018}, "left_after_its_purge": {"O*": 11, "Al*": 6.5, "Al(N(CH3)2)2*": 1.4, "Al(N(CH3)2)*": 0.095}, "change_in_solids": {}}, {"dose": "Al(N(CH3)2)3", "gases_given_off_less_taken_up": {"CH3NCH2(g)": 3.0, "AlH(N(CH3)2)2(g)": 3.0, "[Al(N(CH3)2)3]2(g)": -1.4, "Al(N(CH3)2)3(g)": -0.55}, "left_after_its_purge": {"O*": 11, "Al*": 6.4, "Al(N(CH3)2)2*": 1.8, "Al(N(CH3)2)*": 0.086}, "change_in_solids": {"CuAl2(s)": -0.021}}, {"dose": "H2", "gases_given_off_less_taken_up": {"HN(CH3)2(g)": 0.21, "H2(g)": -0.13, "Al(N(CH3)2)3(g)": 0.087, "AlH(N(CH3)2)2(g)": 0.063, "CH3NCH2(g)": 0.027}, "left_after_its_purge": {"O*": 11, "Al*": 6.5, "Al(N(CH3)2)2*": 1.5, "Al(N(CH3)2)*": 0.095}, "change_in_solids": {"CuAl2(s)": 0.03, "CuAl(s)": -0.023}}], "atoms_still_piling_up_in_each_cycle": {"Al": 0.046}}, "simulated_window_up_to_400_°C": {"rev-vdW-DF2": "none", "r²SCAN+rVV10": "none", "optB88-vdW": "none", "RPBE": "none", "agreement": "No functional has one.", "rev-vdW-DF2, if every adsorbate crowds every other": "none", "rev-vdW-DF2, if the steps whose tops weren't found have no barrier": "none"}}